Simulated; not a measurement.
{"material": "amorphous SiO₂/largely crystalline HfO₂ with an oxide layer of Lu, at 3.6×10¹⁴ cations/cm²", "family": "thinner and thicker dipole layers between amorphous silica and largely crystalline hafnia", "design": {"dopant": "Lu", "codopant": null, "share": 50, "cations": 4}, "added_cations_1e14_per_cm2": {"Lu": 3.63}, "method": "Learned potentials made this structure. NEP89 quenched the two films, and PET-MAD relaxed them, and then, with every mass set to 25 u, melted the middle of the stack at 5000 K, held it at 3200 K for 4.5 ps, cooled it to 1400 K in 9 ps and then to 100 K, and relaxed it. r²SCAN at 500 eV (PAW, Γ point, dipole correction) then relaxed it for up to 12 steps, towards 0.12 eV/Å. Atoms tagged 0 stayed where the potentials put them, and those tagged 2 moved as one body. The undoped stacks' and crystalline oxides' values were calculated beforehand in the DFT code, with the same PAW files. A threshold shift is the vacuum step of a blank, which is the same stack with a layer of HfO₂, less this stack's. The blank's layer has as many cations as this one. What HSE06 adds to the blank is taken from a blank with eight. No cell was tested for whether bonds still join the silica to the hafnia.", "check_against_measurements": "At this dose the method failed its check. With La, Al and Y, mean shifts from the blank were 0.165 V off, where predicting no shift gives 0.166, though the three came out in the measured order. From the stack with no layer, which wasn't the check's zero, they were 0.05 V off. The measured values were interpolated or scaled from other doses, and the other elements and quantities are unchecked at this one. No measured shift was compared for Lu.", "limits": "There is no silicon channel, gate metal or fixed charge, and the layer was put at the interface by hand. The potentials have no explicit long-range electrostatics. PET-MAD's energies favour large dipoles more than r²SCAN's do, so it probably exaggerates differences between layers. The slab's free faces can set its gap. The melt's height is fixed by an assumed volume for each oxide, which the added thickness mostly repeats.", "note": "This is one small glass. Its step scatters from glass to glass by 0.6 to 1.2 V, depending on the layer, so only the mean of many is a prediction. A state's shares are as the DFT code divides it among the atoms, and another division would give other shares.", "zero_of_the_shifts": "The blank only adds HfO₂ to HfO₂, which should shift nothing, yet its vacuum step lies 0.21 ± 0.05 V from that of the stack with no layer, for an unknown cause. So the zero of these shifts is unsure by about that much, and those from the blank were mostly more negative than the measured ones. This layer's mean shift is negative from the blank and positive from the stack with no layer, so the calculation doesn't show which way it moves a threshold.", "threshold_shift_of_all_cells_V": {"mean": -0.047, "standard_error": 0.087, "cells": 128, "mean_from_the_stack_with_no_layer": 0.166}, "r2SCAN": {"vacuum_step_hafnia_less_silica_eV": -1.242, "slab_gap_eV": 3.985, "highest_filled_state_shares": {"Si": 0.03, "O": 0.93, "Hf": 0.01, "Lu": 0.03}, "lowest_empty_state_shares": {"Si": 0.0, "O": 0.4, "Hf": 0.6, "Lu": 0.0}, "threshold_shift_V": 0.061, "largest_force_left_eV_per_angstrom": 0.133, "dopants": {"Lu": {"effective_coordination_number": 4.79, "oxygen_bond_angstrom": 2.174, "share_of_its_oxygens_on_Si": 0.56, "share_of_its_oxygens_on_Hf": 0.56}}, "Si_O_Si_bridges": 40, "oxygens_on_one_Si": 15, "O_O_bonds": 0}, "structure_from_the_learned_potentials": {"cell_angstrom": [10.5, 10.5, 28.0], "elements": "Si Si O O O Si O Si Si O O Si O O Si O O O O O O Si O O Si Si Si Si O O O Si O O O O Si O Si O O O O O Si O O O Si O O Si O Si O O Si O O O Si O Si O O O O O Si O Si O O O O Hf O Hf O Hf O O Hf O Hf Hf O O Hf O O O Hf O Hf O Hf O O O Hf O Hf O Hf Hf O Hf O O O O O O O O O O O O Hf O O O O Hf Hf O O Hf O O O Hf Hf Hf O Hf O O Hf O O O Lu O Lu O Lu O O O Lu O", "tags": "0110110001000111101101101011110110011101111111001001001110100000110001002121111122221222211212122111112211122121112121212212121212222122211122111111111111", "positions_angstrom": [[5.265, 9.789, 6.441], [7.528, 5.77, 9.469], [8.877, 5.476, 14.541], [4.364, 3.748, 6.846], [8.546, 5.269, 10.618], [8.023, 4.1, 14.738], [2.082, 4.79, 7.497], [4.171, 7.804, 8.455], [0.012, 1.104, 7.168], [3.283, 9.393, 12.192], [4.382, 6.175, 8.174], [0.307, 8.926, 6.176], [2.952, 1.602, 7.651], [9.424, 1.403, 11.754], [0.098, 8.153, 10.89], [2.821, 3.64, 12.696], [6.003, 6.17, 12.853], [5.263, 8.869, 7.819], [0.292, 4.146, 11.688], [1.321, 0.597, 12.686], [6.665, 4.502, 8.967], [2.966, 8.154, 11.127], [1.813, 2.935, 9.36], [0.81, 10.486, 6.28], [10.197, 0.24, 12.545], [8.231, 9.89, 6.413], [9.823, 6.716, 14.98], [6.63, 7.226, 11.877], [8.059, 3.233, 13.364], [0.867, 1.339, 16.581], [0.596, 0.721, 8.666], [4.22, 2.945, 12.581], [4.156, 9.605, 16.955], [3.448, 6.298, 5.805], [4.139, 8.991, 5.515], [7.192, 8.538, 12.458], [2.753, 0.418, 11.874], [7.366, 2.608, 10.75], [2.056, 1.378, 8.984], [1.565, 8.61, 10.399], [9.323, 8.362, 9.946], [7.104, 0.82, 12.778], [6.624, 6.868, 10.32], [10.362, 6.656, 16.557], [10.147, 4.996, 10.549], [3.905, 1.283, 12.596], [1.498, 8.148, 5.386], [10.365, 4.466, 8.973], [7.935, 2.028, 12.188], [6.758, 9.815, 5.755], [2.825, 8.132, 7.596], [6.08, 3.23, 9.968], [8.307, 6.558, 8.266], [2.994, 7.885, 5.988], [4.123, 8.207, 9.996], [2.706, 0.668, 10.279], [9.176, 3.121, 17.532], [8.932, 0.849, 6.805], [10.215, 9.156, 12.109], [9.318, 9.075, 5.487], [3.603, 5.219, 7.066], [0.397, 2.699, 7.058], [4.455, 2.186, 7.453], [5.073, 0.924, 6.616], [5.009, 3.431, 11.195], [0.232, 6.532, 11.035], [5.297, 2.321, 8.852], [10.45, 8.149, 7.595], [1.056, 3.74, 8.166], [2.94, 6.74, 11.771], [9.045, 8.014, 8.424], [8.076, 9.159, 7.846], [2.158, 5.54, 22.555], [8.993, 1.604, 18.093], [9.154, 5.54, 22.551], [9.039, 8.219, 17.372], [5.522, 6.969, 18.807], [4.007, 5.459, 18.379], [6.554, 4.549, 15.357], [7.314, 0.433, 18.481], [9.147, 2.73, 22.611], [2.153, 0.289, 22.561], [0.405, 1.581, 22.189], [0.409, 0.328, 20.605], [5.312, 6.185, 14.758], [9.16, 9.418, 21.091], [9.159, 0.291, 22.563], [0.404, 3.054, 20.803], [3.906, 6.829, 22.187], [5.938, 0.669, 15.182], [2.326, 8.814, 15.127], [5.655, 7.979, 22.614], [7.254, 5.792, 18.599], [5.651, 0.289, 22.547], [2.268, 6.832, 15.821], [7.414, 0.322, 20.605], [2.157, 4.167, 21.084], [8.474, 4.142, 18.583], [2.258, 4.416, 18.937], [8.638, 3.221, 15.997], [5.229, 2.463, 15.824], [7.322, 6.974, 16.955], [9.151, 4.165, 21.085], [7.392, 5.576, 20.605], [0.63, 5.649, 18.278], [3.901, 0.409, 18.465], [0.196, 3.617, 17.735], [5.649, 4.169, 21.088], [2.158, 2.731, 22.612], [4.088, 3.834, 16.998], [2.156, 7.982, 22.613], [9.58, 0.169, 14.05], [2.176, 9.745, 18.967], [5.684, 9.66, 18.99], [7.41, 8.3, 20.802], [0.186, 9.377, 17.071], [5.651, 5.537, 22.566], [9.112, 9.655, 18.979], [3.894, 0.32, 20.6], [3.426, 6.034, 14.354], [5.656, 9.411, 21.084], [5.648, 2.73, 22.612], [9.231, 6.735, 18.762], [3.907, 8.296, 20.794], [2.356, 1.722, 18.587], [3.901, 1.58, 22.181], [2.16, 3.01, 17.012], [3.903, 3.044, 20.786], [5.712, 4.458, 18.967], [7.405, 6.829, 22.189], [0.409, 8.3, 20.792], [0.41, 5.577, 20.6], [7.398, 3.05, 20.792], [0.576, 0.353, 18.417], [0.409, 6.833, 22.183], [2.157, 9.417, 21.086], [3.91, 5.573, 20.603], [5.661, 8.28, 17.272], [7.407, 9.555, 16.99], [2.192, 6.836, 17.986], [7.401, 1.583, 22.183], [9.161, 7.979, 22.615], [1.727, 4.908, 16.328], [5.716, 1.528, 17.862], [7.463, 9.836, 14.209], [4.366, 6.638, 16.617], [0.745, 10.21, 15.277], [5.047, 3.139, 13.952], [1.746, 5.352, 12.706], [5.612, 8.258, 15.002], [0.744, 6.632, 14.219], [9.073, 8.157, 15.099], [4.155, 10.021, 14.863], [3.443, 1.562, 15.893]]}, "structure_after_r2SCAN": {"cell_angstrom": [10.5, 10.5, 28.0], "elements": "Si Si O O O Si O Si Si O O Si O O Si O O O O O O Si O O Si Si Si Si O O O Si O O O O Si O Si O O O O O Si O O O Si O O Si O Si O O Si O O O Si O Si O O O O O Si O Si O O O O Hf O Hf O Hf O O Hf O Hf Hf O O Hf O O O Hf O Hf O Hf O O O Hf O Hf O Hf Hf O Hf O O O O O O O O O O O O Hf O O O O Hf Hf O O Hf O O O Hf Hf Hf O Hf O O Hf O O O Lu O Lu O Lu O O O Lu O", "tags": "0110110001000111101101101011110110011101111111001001001110100000110001002121111122221222211212122111112211122121112121212212121212222122211122111111111111", "positions_angstrom": [[5.265, 9.789, 6.441], [7.498, 5.78, 9.428], [8.931, 5.071, 14.298], [4.364, 3.748, 6.846], [8.501, 5.335, 10.637], [8.212, 3.622, 14.535], [2.082, 4.79, 7.497], [4.171, 7.804, 8.455], [0.012, 1.104, 7.168], [3.342, 9.319, 12.172], [4.382, 6.175, 8.174], [0.307, 8.926, 6.176], [2.952, 1.602, 7.651], [9.626, 1.214, 11.537], [0.188, 8.052, 10.843], [2.86, 3.295, 12.181], [6.246, 5.682, 12.715], [5.263, 8.869, 7.819], [0.156, 4.031, 11.659], [1.474, 0.528, 12.641], [6.665, 4.502, 8.967], [3.034, 8.093, 11.086], [1.813, 2.936, 9.36], [0.81, 10.486, 6.28], [10.372, 0.147, 12.464], [8.231, 9.89, 6.413], [9.967, 6.23, 14.726], [6.867, 6.828, 11.85], [8.096, 2.847, 13.124], [1.069, 0.638, 16.241], [0.596, 0.721, 8.666], [4.331, 2.806, 12.396], [4.336, 9.043, 16.634], [3.448, 6.298, 5.805], [4.139, 8.991, 5.515], [7.584, 8.039, 12.467], [2.89, 0.384, 11.82], [7.53, 2.407, 10.498], [2.056, 1.378, 8.984], [1.644, 8.505, 10.324], [9.387, 8.329, 9.948], [7.322, 0.415, 12.393], [6.55, 6.815, 10.276], [10.496, 6.071, 16.286], [10.094, 4.949, 10.536], [4.171, 1.15, 12.426], [1.498, 8.148, 5.386], [10.365, 4.466, 8.973], [8.077, 1.714, 11.898], [6.758, 9.815, 5.755], [2.825, 8.132, 7.596], [6.216, 3.158, 9.891], [8.307, 6.558, 8.266], [2.994, 7.885, 5.988], [4.181, 8.241, 9.973], [2.746, 0.616, 10.228], [9.391, 2.512, 17.207], [8.932, 0.849, 6.805], [10.437, 9.016, 12.132], [9.318, 9.075, 5.487], [3.603, 5.219, 7.066], [0.397, 2.699, 7.058], [4.455, 2.186, 7.453], [5.073, 0.924, 6.616], [5.284, 3.384, 11.195], [0.304, 6.427, 10.948], [5.297, 2.321, 8.852], [10.45, 8.149, 7.595], [1.056, 3.74, 8.166], [3.064, 6.663, 11.691], [9.045, 8.014, 8.424], [8.076, 9.159, 7.846], [2.349, 4.92, 22.22], [9.157, 0.988, 17.712], [9.345, 4.92, 22.217], [9.207, 7.644, 17.134], [5.699, 6.362, 18.423], [4.176, 4.857, 18.082], [6.78, 3.906, 15.305], [7.484, -0.168, 18.14], [9.338, 2.11, 22.276], [2.344, -0.331, 22.226], [0.596, 0.961, 21.854], [0.6, -0.292, 20.271], [5.335, 5.343, 14.47], [9.352, 8.799, 20.757], [9.35, -0.329, 22.228], [0.595, 2.434, 20.468], [4.097, 6.209, 21.853], [6.046, 0.213, 14.78], [2.469, 8.215, 14.852], [5.846, 7.359, 22.28], [7.43, 5.187, 18.256], [5.842, -0.331, 22.213], [2.408, 6.252, 15.562], [7.605, -0.298, 20.27], [2.348, 3.547, 20.749], [8.65, 3.534, 18.221], [2.439, 3.812, 18.635], [9.003, 2.71, 15.642], [5.376, 1.93, 15.588], [7.543, 6.434, 16.643], [9.342, 3.545, 20.751], [7.583, 4.956, 20.271], [0.804, 5.02, 17.978], [4.086, -0.2, 18.152], [0.409, 2.938, 17.507], [5.84, 3.549, 20.753], [2.349, 2.112, 22.277], [4.228, 3.256, 16.722], [2.347, 7.362, 22.279], [9.682, 0.039, 13.929], [2.4, 9.141, 18.641], [5.878, 9.066, 18.644], [7.601, 7.68, 20.468], [0.422, 8.704, 16.87], [5.842, 4.917, 22.231], [9.229, 9.061, 18.662], [4.085, -0.3, 20.265], [3.451, 5.439, 14.031], [5.848, 8.791, 20.75], [5.84, 2.11, 22.277], [9.388, 6.131, 18.487], [4.098, 7.676, 20.46], [2.548, 1.123, 18.254], [4.092, 0.96, 21.847], [2.314, 2.386, 16.669], [4.094, 2.424, 20.452], [5.895, 3.848, 18.648], [7.596, 6.209, 21.855], [0.6, 7.68, 20.458], [0.601, 4.957, 20.266], [7.59, 2.43, 20.458], [0.806, -0.244, 18.084], [0.6, 6.213, 21.849], [2.349, 8.798, 20.751], [4.101, 4.953, 20.269], [5.834, 7.67, 16.855], [7.586, 9.027, 16.598], [2.356, 6.223, 17.709], [7.592, 0.963, 21.849], [9.352, 7.36, 22.28], [1.844, 4.315, 16.052], [5.897, 0.962, 17.486], [7.686, 9.546, 13.972], [4.498, 5.985, 16.283], [0.743, 9.423, 14.972], [4.979, 3.181, 13.846], [1.898, 5.088, 12.393], [5.641, 7.635, 14.727], [0.871, 6.147, 13.967], [9.404, 7.769, 14.845], [4.279, 9.385, 14.544], [3.61, 1.046, 15.55]]}, "run_times": ["melt and quench of 2 cells with the learned potential PET-MAD, 64 runs (154 atoms): 1,735 to 4,875 s each on 4 vCPUs (AMD EPYC, Intel Xeon).", "r²SCAN relaxation, 128 runs (154 atoms): 93 to 988 s each on 16 vCPUs (AMD EPYC, Intel Xeon).", "HSE06 single point, 4 runs (154 atoms): 385 to 633 s each on 16 vCPUs (AMD EPYC, Intel Xeon)."]}